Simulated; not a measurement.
{"material": "amorphous Lu₀.₈Si₀.₂O₁.₆ on GaN", "family": "amorphous insulators on GaN and silicon carbide", "design": {"channel": "GaN", "host": "Lu", "guest": "Si", "share": 0.2, "nitrogen": 0}, "what": "one periodic stack of amorphous Lu₀.₈Si₀.₂O₁.₆ and GaN(0001), with two interfaces", "formula": "Ga120Lu32H18N120O73Si8", "method": "Quenched from the melt with the learned potential PET-MAD, and partly relaxed in r²SCAN with the channel's inner planes held. The barriers use this stack's line-up, HSE06 edges for the channel, and dielectric-dependent PBE0 edges for the vibrating glass. The channel is two mirrored halves, whose backs are capped with hydrogen and face each other across a gap.", "check_against_measurements": {"summary": "Barriers for holes were compared with 18 photoemission values from three groups, mostly of simple oxides on GaN. A change of insulator within one group's values was 0.63 eV off, against 1.03 eV for predicting no change, but among the metal oxides alone it was hardly better than predicting no change. Barriers for electrons failed the same check (1.6 eV off, no better than no change), and oxynitrides, the interface's own dipole and the other properties are unchecked.", "properties": {"barrier for holes": {"bar": "missed, with an error in a change of 0.63 eV, where 0.5 was allowed and predicting no change gives 1.03", "least_change_taken_as_resolved": "0.65 eV"}}, "failed": {"barrier for electrons": "an error in a change of 1.63 eV, against a bar of 0.50 and 1.60 for predicting no change"}}, "known_limit": "Against 12 measured cases on GaN and SiC, ten of this method's conduction edges were within about 0.8 eV, as often high as low. MgO's was about 3 eV too low, and that of an oxide of Al and Ti 1.5 eV too high. So a change in the barrier for electrons between insulators was no better than predicting none.", "caveats": ["By our own rule, a cell is partly crystallised if its cations' strongest Bragg peak is over half a perfect crystal's. Glassy ones have 0.15 to 0.4 of it, and some lie between.", "The hybrid's gaps of these glasses can miss those of real films by about 2 eV either way. Silica's is 9.9 eV against a measured 8.9 (Afanas'ev and Stesmans, 2000), and MgO's barriers on GaN are 2.3 eV for holes and 0.1 for electrons, against a measured 1.2 and 2.8 (Supardan and colleagues, 2019)."], "quench_ps": 13.8, "partly_crystallised": false, "strongest_bragg_peak_of_the_cations": 0.353, "barriers_ev": {"electrons": 2.293, "holes": 0.645}, "r2scan_gap_at_one_k_point_ev": 1.589, "largest_force_left_ev_angstrom": 0.053, "structure_from_learned_potential": {"lattice_angstrom": [[9.567, 5.524, 0.0], [-9.567, 5.524, 0.0], [0.0, 0.0, 45.371]], "sites_fractional": [["Ga", 0.9963, 0.4976, 0.6196], ["Ga", 0.1606, 0.8315, 0.6182], ["Ga", 0.9962, 0.9987, 0.618], ["Ga", 0.1591, 0.3272, 0.62], ["Ga", 0.3272, 0.6619, 0.618], ["Ga", 0.331, 0.1691, 0.6171], ["Ga", 0.4965, 0.498, 0.6163], ["Ga", 0.6676, 0.837, 0.6197], ["Ga", 0.4974, 0.9995, 0.6095], ["Ga", 0.662, 0.3344, 0.6169], ["Ga", 0.8299, 0.6676, 0.6209], ["Ga", 0.8295, 0.1684, 0.6195], ["N", 0.1626, 0.6656, 0.6045], ["N", 0.3301, 0.001, 0.6038], ["N", 0.1645, 0.1654, 0.6039], ["N", 0.3278, 0.4957, 0.6045], ["N", 0.4958, 0.8308, 0.6041], ["N", 0.4968, 0.3325, 0.6028], ["N", 0.6641, 0.6672, 0.6049], ["N", 0.8304, 0.0023, 0.6044], ["N", 0.6636, 0.1682, 0.6036], ["N", 0.8303, 0.5009, 0.6053], ["N", 0.9947, 0.8308, 0.6044], ["N", 0.996, 0.3321, 0.6041], ["Ga", 0.1657, 0.666, 0.5614], ["Ga", 0.3309, 0.0001, 0.56], ["Ga", 0.1659, 0.167, 0.5611], ["Ga", 0.3318, 0.4985, 0.5613], ["Ga", 0.4999, 0.8307, 0.5603], ["Ga", 0.4996, 0.3332, 0.5602], ["Ga", 0.6674, 0.6671, 0.5616], ["Ga", 0.8331, 0.0006, 0.5615], ["Ga", 0.6691, 0.169, 0.56], ["Ga", 0.8341, 0.5014, 0.5617], ["Ga", 0.9985, 0.8327, 0.5614], ["Ga", 1.0, 0.3334, 0.5616], ["N", 0.0, 0.5, 0.5471], ["N", 0.1667, 0.8333, 0.5471], ["N", 0.0, 0.0, 0.5471], ["N", 0.1667, 0.3333, 0.5471], ["N", 0.3333, 0.6667, 0.5471], ["N", 0.3333, 0.1667, 0.5471], ["N", 0.5, 0.5, 0.5471], ["N", 0.6667, 0.8333, 0.5471], ["N", 0.5, 0.0, 0.5471], ["N", 0.6667, 0.3333, 0.5471], ["N", 0.8333, 0.6667, 0.5471], ["N", 0.8333, 0.1667, 0.5471], ["Ga", 0.0, 0.5, 0.5039], ["Ga", 0.1667, 0.8333, 0.5039], ["Ga", 0.0, 0.0, 0.5039], ["Ga", 0.1667, 0.3333, 0.5039], ["Ga", 0.3333, 0.6667, 0.5039], ["Ga", 0.3333, 0.1667, 0.5039], ["Ga", 0.5, 0.5, 0.5039], ["Ga", 0.6667, 0.8333, 0.5039], ["Ga", 0.5, 0.0, 0.5039], ["Ga", 0.6667, 0.3333, 0.5039], ["Ga", 0.8333, 0.6667, 0.5039], ["Ga", 0.8333, 0.1667, 0.5039], ["N", 0.1667, 0.6667, 0.4898], ["N", 0.3333, 1.0, 0.4898], ["N", 0.1667, 0.1667, 0.4898], ["N", 0.3333, 0.5, 0.4898], ["N", 0.5, 0.8333, 0.4898], ["N", 0.5, 0.3333, 0.4898], ["N", 0.6667, 0.6667, 0.4898], ["N", 0.8333, 1.0, 0.4898], ["N", 0.6667, 0.1667, 0.4898], ["N", 0.8333, 0.5, 0.4898], ["N", 0.0, 0.8333, 0.4898], ["N", 1.0, 0.3333, 0.4898], ["Ga", 0.1667, 0.6667, 0.4467], ["Ga", 0.3333, 1.0, 0.4467], ["Ga", 0.1667, 0.1667, 0.4467], ["Ga", 0.3333, 0.5, 0.4467], ["Ga", 0.5, 0.8333, 0.4467], ["Ga", 0.5, 0.3333, 0.4467], ["Ga", 0.6667, 0.6667, 0.4467], ["Ga", 0.8333, 1.0, 0.4467], ["Ga", 0.6667, 0.1667, 0.4467], ["Ga", 0.8333, 0.5, 0.4467], ["Ga", 0.0, 0.8333, 0.4467], ["Ga", 1.0, 0.3333, 0.4467], ["N", 0.0, 0.5, 0.4326], ["N", 0.1667, 0.8333, 0.4326], ["N", 0.0, 0.0, 0.4326], ["N", 0.1667, 0.3333, 0.4326], ["N", 0.3333, 0.6667, 0.4326], ["N", 0.3333, 0.1667, 0.4326], ["N", 0.5, 0.5, 0.4326], ["N", 0.6667, 0.8333, 0.4326], ["N", 0.5, 0.0, 0.4326], ["N", 0.6667, 0.3333, 0.4326], ["N", 0.8333, 0.6667, 0.4326], ["N", 0.8333, 0.1667, 0.4326], ["Ga", 0.0, 0.5, 0.3894], ["Ga", 0.1667, 0.8333, 0.3894], ["Ga", 0.0, 0.0, 0.3894], ["Ga", 0.1667, 0.3333, 0.3894], ["Ga", 0.3333, 0.6667, 0.3894], ["Ga", 0.3333, 0.1667, 0.3894], ["Ga", 0.5, 0.5, 0.3894], ["Ga", 0.6667, 0.8333, 0.3894], ["Ga", 0.5, 0.0, 0.3894], ["Ga", 0.6667, 0.3333, 0.3894], ["Ga", 0.8333, 0.6667, 0.3894], ["Ga", 0.8333, 0.1667, 0.3894], ["N", 0.1667, 0.6667, 0.3753], ["N", 0.3333, 1.0, 0.3753], ["N", 0.1667, 0.1667, 0.3753], ["N", 0.3333, 0.5, 0.3753], ["N", 0.5, 0.8333, 0.3753], ["N", 0.5, 0.3333, 0.3753], ["N", 0.6667, 0.6667, 0.3753], ["N", 0.8333, 1.0, 0.3753], ["N", 0.6667, 0.1667, 0.3753], ["N", 0.8333, 0.5, 0.3753], ["N", 0.0, 0.8333, 0.3753], ["N", 1.0, 0.3333, 0.3753], ["H", 0.3333, 1.0, 0.3528], ["H", 0.1667, 0.1667, 0.3528], ["H", 0.3333, 0.5, 0.3528], ["H", 0.5, 0.8333, 0.3528], ["H", 0.6667, 0.6667, 0.3528], ["H", 0.6667, 0.1667, 0.3528], ["H", 0.8333, 0.5, 0.3528], ["H", 0.0, 0.8333, 0.3528], ["H", 1.0, 0.3333, 0.3528], ["Ga", 0.0018, 0.5019, 0.0005], ["Ga", 0.1656, 0.8331, 0.0023], ["Ga", 0.0081, 0.0049, 0.9998], ["Ga", 0.1652, 0.3338, 0.0006], ["Ga", 0.333, 0.6651, 0.0026], ["Ga", 0.3433, 0.1688, 0.001], ["Ga", 0.4977, 0.5005, 0.9967], ["Ga", 0.6685, 0.8351, 0.0011], ["Ga", 0.4972, 0.9951, 0.0029], ["Ga", 0.6641, 0.3373, 0.0014], ["Ga", 0.8293, 0.6645, 0.9988], ["Ga", 0.828, 0.1726, 0.9999], ["N", 0.1664, 0.6674, 0.0153], ["N", 0.3319, 0.9981, 0.0155], ["N", 0.173, 0.1696, 0.0136], ["N", 0.3321, 0.4991, 0.0141], ["N", 0.5009, 0.8313, 0.0152], ["N", 0.5001, 0.3397, 0.0149], ["N", 0.6654, 0.6661, 0.0136], ["N", 0.8388, 0.0058, 0.013], ["N", 0.6598, 0.1665, 0.0149], ["N", 0.8351, 0.5023, 0.0141], ["N", 0.9977, 0.8331, 0.0131], ["N", 0.9988, 0.3339, 0.0143], ["Ga", 0.1663, 0.6663, 0.058], ["Ga", 0.3332, 0.0002, 0.0582], ["Ga", 0.1677, 0.1672, 0.0571], ["Ga", 0.334, 0.4994, 0.0572], ["Ga", 0.5004, 0.8329, 0.0582], ["Ga", 0.5001, 0.335, 0.0574], ["Ga", 0.6661, 0.6656, 0.0567], ["Ga", 0.8345, 0.0012, 0.0568], ["Ga", 0.6662, 0.1671, 0.0578], ["Ga", 0.8338, 0.5006, 0.0572], ["Ga", 0.9989, 0.833, 0.057], ["Ga", 1.0, 0.3334, 0.0573], ["N", 0.0, 0.5, 0.0713], ["N", 0.1667, 0.8333, 0.0713], ["N", 0.0, 0.0, 0.0713], ["N", 0.1667, 0.3333, 0.0713], ["N", 0.3333, 0.6667, 0.0713], ["N", 0.3333, 0.1667, 0.0713], ["N", 0.5, 0.5, 0.0713], ["N", 0.6667, 0.8333, 0.0713], ["N", 0.5, 0.0, 0.0713], ["N", 0.6667, 0.3333, 0.0713], ["N", 0.8333, 0.6667, 0.0713], ["N", 0.8333, 0.1667, 0.0713], ["Ga", 0.0, 0.5, 0.1145], ["Ga", 0.1667, 0.8333, 0.1145], ["Ga", 0.0, 0.0, 0.1145], ["Ga", 0.1667, 0.3333, 0.1145], ["Ga", 0.3333, 0.6667, 0.1145], ["Ga", 0.3333, 0.1667, 0.1145], ["Ga", 0.5, 0.5, 0.1145], ["Ga", 0.6667, 0.8333, 0.1145], ["Ga", 0.5, 0.0, 0.1145], ["Ga", 0.6667, 0.3333, 0.1145], ["Ga", 0.8333, 0.6667, 0.1145], ["Ga", 0.8333, 0.1667, 0.1145], ["N", 0.1667, 0.6667, 0.1286], ["N", 0.3333, 1.0, 0.1286], ["N", 0.1667, 0.1667, 0.1286], ["N", 0.3333, 0.5, 0.1286], ["N", 0.5, 0.8333, 0.1286], ["N", 0.5, 0.3333, 0.1286], ["N", 0.6667, 0.6667, 0.1286], ["N", 0.8333, 1.0, 0.1286], ["N", 0.6667, 0.1667, 0.1286], ["N", 0.8333, 0.5, 0.1286], ["N", 0.0, 0.8333, 0.1286], ["N", 1.0, 0.3333, 0.1286], ["Ga", 0.1667, 0.6667, 0.1717], ["Ga", 0.3333, 1.0, 0.1717], ["Ga", 0.1667, 0.1667, 0.1717], ["Ga", 0.3333, 0.5, 0.1717], ["Ga", 0.5, 0.8333, 0.1717], ["Ga", 0.5, 0.3333, 0.1717], ["Ga", 0.6667, 0.6667, 0.1717], ["Ga", 0.8333, 1.0, 0.1717], ["Ga", 0.6667, 0.1667, 0.1717], ["Ga", 0.8333, 0.5, 0.1717], ["Ga", 0.0, 0.8333, 0.1717], ["Ga", 1.0, 0.3333, 0.1717], ["N", 0.0, 0.5, 0.1858], ["N", 0.1667, 0.8333, 0.1858], ["N", 0.0, 0.0, 0.1858], ["N", 0.1667, 0.3333, 0.1858], ["N", 0.3333, 0.6667, 0.1858], ["N", 0.3333, 0.1667, 0.1858], ["N", 0.5, 0.5, 0.1858], ["N", 0.6667, 0.8333, 0.1858], ["N", 0.5, 0.0, 0.1858], ["N", 0.6667, 0.3333, 0.1858], ["N", 0.8333, 0.6667, 0.1858], ["N", 0.8333, 0.1667, 0.1858], ["Ga", 0.0, 0.5, 0.229], ["Ga", 0.1667, 0.8333, 0.229], ["Ga", 0.0, 0.0, 0.229], ["Ga", 0.1667, 0.3333, 0.229], ["Ga", 0.3333, 0.6667, 0.229], ["Ga", 0.3333, 0.1667, 0.229], ["Ga", 0.5, 0.5, 0.229], ["Ga", 0.6667, 0.8333, 0.229], ["Ga", 0.5, 0.0, 0.229], ["Ga", 0.6667, 0.3333, 0.229], ["Ga", 0.8333, 0.6667, 0.229], ["Ga", 0.8333, 0.1667, 0.229], ["N", 0.1667, 0.6667, 0.2431], ["N", 0.3333, 1.0, 0.2431], ["N", 0.1667, 0.1667, 0.2431], ["N", 0.3333, 0.5, 0.2431], ["N", 0.5, 0.8333, 0.2431], ["N", 0.5, 0.3333, 0.2431], ["N", 0.6667, 0.6667, 0.2431], ["N", 0.8333, 1.0, 0.2431], ["N", 0.6667, 0.1667, 0.2431], ["N", 0.8333, 0.5, 0.2431], ["N", 0.0, 0.8333, 0.2431], ["N", 1.0, 0.3333, 0.2431], ["H", 0.3333, 1.0, 0.2656], ["H", 0.1667, 0.1667, 0.2656], ["H", 0.3333, 0.5, 0.2656], ["H", 0.5, 0.8333, 0.2656], ["H", 0.6667, 0.6667, 0.2656], ["H", 0.6667, 0.1667, 0.2656], ["H", 0.8333, 0.5, 0.2656], ["H", 0.0, 0.8333, 0.2656], ["H", 1.0, 0.3333, 0.2656], ["O", 0.6302, 0.327, 0.6581], ["O", 0.1141, 0.1249, 0.7187], ["O", 0.6925, 0.0255, 0.7785], ["O", 0.3264, 0.652, 0.6588], ["O", 0.6246, 0.4652, 0.7823], ["O", 0.1444, 0.8872, 0.8893], ["Lu", 0.8069, 0.3455, 0.6872], ["Lu", 0.229, 0.2011, 0.9389], ["O", 0.3512, 0.193, 0.6588], ["Lu", 0.9462, 0.1307, 0.6841], ["O", 0.5457, 0.1587, 0.7926], ["O", 0.0371, 0.0227, 0.9577], ["Lu", 0.8474, 0.0289, 0.9416], ["O", 0.6844, 0.1907, 0.7252], ["O", 0.6775, 0.8492, 0.9606], ["O", 0.2408, 0.0448, 0.8224], ["O", 0.3738, 0.2698, 0.7595], ["Lu", 0.6437, 0.6862, 0.9326], ["O", 0.1925, 0.6946, 0.7729], ["Lu", 0.1642, 0.4893, 0.9333], ["Si", 0.8313, 0.2403, 0.8902], ["O", 0.8364, 0.0267, 0.7249], ["O", 0.1096, 0.8907, 0.7657], ["Lu", 0.7884, 0.9135, 0.8729], ["Si", 0.7774, 0.5923, 0.793], ["Lu", 0.1961, 0.3018, 0.7499], ["O", 0.3089, 0.8004, 0.9143], ["Si", 0.3067, 0.9176, 0.8901], ["O", 0.8068, 0.1754, 0.6593], ["O", 0.7781, 0.7393, 0.7899], ["Lu", 0.6237, 0.9425, 0.7316], ["O", 0.7969, 0.1704, 0.9606], ["O", 0.0006, 0.1362, 0.8508], ["O", 0.7158, 0.939, 0.8324], ["O", 0.8276, 0.6587, 0.9575], ["O", 0.7971, 0.5452, 0.8269], ["O", 0.5244, 0.2849, 0.8443], ["O", 0.1814, 0.6624, 0.7127], ["O", 0.0062, 0.0092, 0.6579], ["Si", 0.8265, 0.6693, 0.6964], ["Lu", 0.4728, 0.1606, 0.7362], ["Lu", 0.9742, 0.9622, 0.7495], ["O", 0.4566, 0.9649, 0.7539], ["O", 0.4491, 0.6272, 0.83], ["O", 0.7967, 0.0832, 0.8998], ["Si", 0.3192, 0.8204, 0.9497], ["O", 0.1912, 0.2031, 0.8947], ["Lu", 0.6082, 0.783, 0.8011], ["O", 0.8549, 0.5476, 0.7095], ["O", 0.4505, 0.8789, 0.8062], ["O", 0.1661, 0.333, 0.9592], ["O", 0.6549, 0.8366, 0.659], ["O", 0.6575, 0.3469, 0.9613], ["Lu", 0.3993, 0.2434, 0.8091], ["Lu", 0.3214, 0.6456, 0.7469], ["O", 0.9315, 0.8597, 0.8547], ["Lu", 0.0443, 0.703, 0.7407], ["Lu", 0.8754, 0.1326, 0.8159], ["O", 0.9135, 0.6245, 0.9033], ["Lu", 0.9493, 0.6859, 0.8583], ["O", 0.3364, 0.0072, 0.7066], ["O", 0.5467, 0.7369, 0.7562], ["O", 0.994, 0.3516, 0.9006], ["O", 0.4637, 0.7891, 0.7072], ["O", 0.8594, 0.3046, 0.796], ["O", 0.9602, 0.815, 0.7112], ["Lu", 0.1299, 0.0454, 0.8593], ["O", 0.0002, 0.1417, 0.7759], ["Si", 0.3182, 0.4848, 0.8159], ["O", 0.1347, 0.3093, 0.6599], ["Si", 0.4933, 0.333, 0.6714], ["O", 0.8212, 0.6696, 0.661], ["O", 0.3995, 0.0692, 0.904], ["O", 0.9907, 0.4855, 0.6597], ["Si", 0.5385, 0.0113, 0.7854], ["O", 0.9715, 0.3162, 0.7082], ["Lu", 0.8804, 0.2372, 0.7512], ["O", 0.8995, 0.5833, 0.7746], ["O", 0.3478, 0.4909, 0.7807], ["O", 0.2764, 0.5288, 0.8933], ["O", 0.184, 0.8613, 0.6575], ["O", 0.4907, 0.5168, 0.957], ["Lu", 0.2322, 0.8616, 0.8034], ["O", 0.0924, 0.424, 0.7592], ["Lu", 0.1507, 0.4782, 0.6851], ["Lu", 0.8353, 0.4672, 0.9357], ["O", 0.7285, 0.2821, 0.9076], ["O", 0.3722, 0.1654, 0.9609], ["O", 0.5086, 0.3397, 0.7068], ["O", 0.6768, 0.6461, 0.7104], ["O", 0.8518, 0.8626, 0.9152], ["Lu", 0.7015, 0.3164, 0.8268], ["O", 0.3342, 0.4863, 0.7193], ["O", 0.3142, 0.6782, 0.9613], ["O", 0.4626, 0.9571, 0.9612], ["O", 0.2972, 0.343, 0.8313], ["O", 0.4911, 0.4705, 0.6579], ["Lu", 0.4079, 0.7118, 0.8699], ["O", 0.8171, 0.2499, 0.8547], ["O", 0.1741, 0.4777, 0.8274], ["O", 0.0125, 0.5085, 0.9596], ["O", 0.5906, 0.7532, 0.892], ["Lu", 0.1677, 0.0168, 0.6849], ["Lu", 0.5208, 0.6632, 0.6819], ["Lu", 0.5247, 0.4992, 0.7445], ["O", 0.1819, 0.8302, 0.9602], ["Lu", 0.0002, 0.8124, 0.9298], ["O", 0.0939, 0.6924, 0.8289], ["Lu", 0.042, 0.5176, 0.7975], ["Lu", 0.1475, 0.3409, 0.8682], ["O", 0.3524, 0.869, 0.8614], ["Lu", 0.5496, 0.1576, 0.9373], ["Lu", 0.316, 0.8253, 0.6857]]}, "structure_after_r2scan": {"lattice_angstrom": [[9.567, 5.524, 0.0], [-9.567, 5.524, 0.0], [0.0, 0.0, 45.371]], "sites_fractional": [["Ga", 0.9967, 0.4955, 0.6199], ["Ga", 0.1604, 0.8294, 0.6181], ["Ga", 0.9972, 0.997, 0.6183], ["Ga", 0.1586, 0.3245, 0.6198], ["Ga", 0.3279, 0.6595, 0.618], ["Ga", 0.3307, 0.1672, 0.6175], ["Ga", 0.4969, 0.4963, 0.6163], ["Ga", 0.6683, 0.8351, 0.6196], ["Ga", 0.4981, 0.9987, 0.6101], ["Ga", 0.6626, 0.333, 0.6167], ["Ga", 0.8302, 0.6657, 0.6207], ["Ga", 0.8301, 0.1666, 0.6197], ["N", 0.1633, 0.6638, 0.6045], ["N", 0.3306, 0.9999, 0.6038], ["N", 0.165, 0.1633, 0.6038], ["N", 0.3281, 0.4934, 0.6043], ["N", 0.4962, 0.8298, 0.6041], ["N", 0.4969, 0.3307, 0.6027], ["N", 0.6643, 0.6652, 0.6046], ["N", 0.8316, 0.001, 0.6044], ["N", 0.6645, 0.1672, 0.6035], ["N", 0.8309, 0.4994, 0.6051], ["N", 0.9947, 0.829, 0.6042], ["N", 0.9961, 0.3303, 0.604], ["Ga", 0.1656, 0.6657, 0.5617], ["Ga", 0.331, 0.0001, 0.5603], ["Ga", 0.166, 0.1668, 0.5613], ["Ga", 0.3318, 0.4981, 0.5614], ["Ga", 0.4998, 0.8307, 0.5606], ["Ga", 0.4995, 0.3331, 0.5604], ["Ga", 0.6674, 0.6668, 0.5617], ["Ga", 0.8335, 0.0006, 0.5618], ["Ga", 0.6691, 0.1688, 0.5602], ["Ga", 0.8343, 0.5013, 0.5619], ["Ga", 0.9984, 0.8325, 0.5616], ["Ga", 0.9999, 0.3332, 0.5617], ["N", 0.0, 0.5, 0.5471], ["N", 0.1667, 0.8333, 0.5471], ["N", 0.0, 0.0, 0.5471], ["N", 0.1667, 0.3333, 0.5471], ["N", 0.3333, 0.6667, 0.5471], ["N", 0.3333, 0.1667, 0.5471], ["N", 0.5, 0.5, 0.5471], ["N", 0.6667, 0.8333, 0.5471], ["N", 0.5, 0.0, 0.5471], ["N", 0.6667, 0.3333, 0.5471], ["N", 0.8333, 0.6667, 0.5471], ["N", 0.8333, 0.1667, 0.5471], ["Ga", 0.0, 0.5, 0.5039], ["Ga", 0.1667, 0.8333, 0.5039], ["Ga", 0.0, 0.0, 0.5039], ["Ga", 0.1667, 0.3333, 0.5039], ["Ga", 0.3333, 0.6667, 0.5039], ["Ga", 0.3333, 0.1667, 0.5039], ["Ga", 0.5, 0.5, 0.5039], ["Ga", 0.6667, 0.8333, 0.5039], ["Ga", 0.5, 0.0, 0.5039], ["Ga", 0.6667, 0.3333, 0.5039], ["Ga", 0.8333, 0.6667, 0.5039], ["Ga", 0.8333, 0.1667, 0.5039], ["N", 0.1667, 0.6667, 0.4898], ["N", 0.3333, 1.0, 0.4898], ["N", 0.1667, 0.1667, 0.4898], ["N", 0.3333, 0.5, 0.4898], ["N", 0.5, 0.8333, 0.4898], ["N", 0.5, 0.3333, 0.4898], ["N", 0.6667, 0.6667, 0.4898], ["N", 0.8333, 1.0, 0.4898], ["N", 0.6667, 0.1667, 0.4898], ["N", 0.8333, 0.5, 0.4898], ["N", 0.0, 0.8333, 0.4898], ["N", 1.0, 0.3333, 0.4898], ["Ga", 0.1667, 0.6667, 0.4467], ["Ga", 0.3333, 1.0, 0.4467], ["Ga", 0.1667, 0.1667, 0.4467], ["Ga", 0.3333, 0.5, 0.4467], ["Ga", 0.5, 0.8333, 0.4467], ["Ga", 0.5, 0.3333, 0.4467], ["Ga", 0.6667, 0.6667, 0.4467], ["Ga", 0.8333, 1.0, 0.4467], ["Ga", 0.6667, 0.1667, 0.4467], ["Ga", 0.8333, 0.5, 0.4467], ["Ga", 0.0, 0.8333, 0.4467], ["Ga", 1.0, 0.3333, 0.4467], ["N", 0.0, 0.5, 0.4326], ["N", 0.1667, 0.8333, 0.4326], ["N", 0.0, 0.0, 0.4326], ["N", 0.1667, 0.3333, 0.4326], ["N", 0.3333, 0.6667, 0.4326], ["N", 0.3333, 0.1667, 0.4326], ["N", 0.5, 0.5, 0.4326], ["N", 0.6667, 0.8333, 0.4326], ["N", 0.5, 0.0, 0.4326], ["N", 0.6667, 0.3333, 0.4326], ["N", 0.8333, 0.6667, 0.4326], ["N", 0.8333, 0.1667, 0.4326], ["Ga", 0.0, 0.5, 0.3894], ["Ga", 0.1667, 0.8333, 0.3894], ["Ga", 0.0, 0.0, 0.3894], ["Ga", 0.1667, 0.3333, 0.3894], ["Ga", 0.3333, 0.6667, 0.3894], ["Ga", 0.3333, 0.1667, 0.3894], ["Ga", 0.5, 0.5, 0.3894], ["Ga", 0.6667, 0.8333, 0.3894], ["Ga", 0.5, 0.0, 0.3894], ["Ga", 0.6667, 0.3333, 0.3894], ["Ga", 0.8333, 0.6667, 0.3894], ["Ga", 0.8333, 0.1667, 0.3894], ["N", 0.1667, 0.6667, 0.3753], ["N", 0.3333, 1.0, 0.3753], ["N", 0.1667, 0.1667, 0.3753], ["N", 0.3333, 0.5, 0.3753], ["N", 0.5, 0.8333, 0.3753], ["N", 0.5, 0.3333, 0.3753], ["N", 0.6667, 0.6667, 0.3753], ["N", 0.8333, 1.0, 0.3753], ["N", 0.6667, 0.1667, 0.3753], ["N", 0.8333, 0.5, 0.3753], ["N", 0.0, 0.8333, 0.3753], ["N", 1.0, 0.3333, 0.3753], ["H", 0.3333, 1.0, 0.3528], ["H", 0.1667, 0.1667, 0.3528], ["H", 0.3333, 0.5, 0.3528], ["H", 0.5, 0.8333, 0.3528], ["H", 0.6667, 0.6667, 0.3528], ["H", 0.6667, 0.1667, 0.3528], ["H", 0.8333, 0.5, 0.3528], ["H", 0.0, 0.8333, 0.3528], ["H", 1.0, 0.3333, 0.3528], ["Ga", 0.0053, 0.5025, 0.0001], ["Ga", 0.1684, 0.834, 0.0026], ["Ga", 0.0138, 0.0076, 0.9994], ["Ga", 0.1689, 0.3349, 0.0001], ["Ga", 0.3362, 0.6666, 0.0031], ["Ga", 0.3479, 0.1692, 0.0006], ["Ga", 0.5014, 0.5019, 0.9962], ["Ga", 0.6713, 0.8354, 0.0004], ["Ga", 0.4994, 0.9959, 0.0035], ["Ga", 0.6682, 0.3412, 0.0014], ["Ga", 0.8338, 0.6669, 0.9982], ["Ga", 0.8273, 0.1715, 0.9997], ["N", 0.1689, 0.6678, 0.0156], ["N", 0.3344, 0.9986, 0.016], ["N", 0.1776, 0.1718, 0.0137], ["N", 0.3354, 0.5003, 0.014], ["N", 0.5049, 0.8325, 0.0155], ["N", 0.5036, 0.3415, 0.0149], ["N", 0.669, 0.6671, 0.0133], ["N", 0.842, 0.0066, 0.0127], ["N", 0.6617, 0.1685, 0.0151], ["N", 0.84, 0.5053, 0.0141], ["N", 0.001, 0.8351, 0.0132], ["N", 0.0004, 0.333, 0.0137], ["Ga", 0.1663, 0.6663, 0.058], ["Ga", 0.3333, 0.0004, 0.0582], ["Ga", 0.1684, 0.1676, 0.0569], ["Ga", 0.3344, 0.4994, 0.057], ["Ga", 0.501, 0.833, 0.0581], ["Ga", 0.5004, 0.3353, 0.0572], ["Ga", 0.6664, 0.6656, 0.0563], ["Ga", 0.8349, 0.0012, 0.0564], ["Ga", 0.6663, 0.1675, 0.0577], ["Ga", 0.8345, 0.5013, 0.057], ["Ga", 0.999, 0.8331, 0.0569], ["Ga", 0.0002, 0.3333, 0.0569], ["N", 0.0, 0.5, 0.0713], ["N", 0.1667, 0.8333, 0.0713], ["N", 0.0, 0.0, 0.0713], ["N", 0.1667, 0.3333, 0.0713], ["N", 0.3333, 0.6667, 0.0713], ["N", 0.3333, 0.1667, 0.0713], ["N", 0.5, 0.5, 0.0713], ["N", 0.6667, 0.8333, 0.0713], ["N", 0.5, 0.0, 0.0713], ["N", 0.6667, 0.3333, 0.0713], ["N", 0.8333, 0.6667, 0.0713], ["N", 0.8333, 0.1667, 0.0713], ["Ga", 0.0, 0.5, 0.1145], ["Ga", 0.1667, 0.8333, 0.1145], ["Ga", 0.0, 0.0, 0.1145], ["Ga", 0.1667, 0.3333, 0.1145], ["Ga", 0.3333, 0.6667, 0.1145], ["Ga", 0.3333, 0.1667, 0.1145], ["Ga", 0.5, 0.5, 0.1145], ["Ga", 0.6667, 0.8333, 0.1145], ["Ga", 0.5, 0.0, 0.1145], ["Ga", 0.6667, 0.3333, 0.1145], ["Ga", 0.8333, 0.6667, 0.1145], ["Ga", 0.8333, 0.1667, 0.1145], ["N", 0.1667, 0.6667, 0.1286], ["N", 0.3333, 1.0, 0.1286], ["N", 0.1667, 0.1667, 0.1286], ["N", 0.3333, 0.5, 0.1286], ["N", 0.5, 0.8333, 0.1286], ["N", 0.5, 0.3333, 0.1286], ["N", 0.6667, 0.6667, 0.1286], ["N", 0.8333, 1.0, 0.1286], ["N", 0.6667, 0.1667, 0.1286], ["N", 0.8333, 0.5, 0.1286], ["N", 0.0, 0.8333, 0.1286], ["N", 1.0, 0.3333, 0.1286], ["Ga", 0.1667, 0.6667, 0.1717], ["Ga", 0.3333, 1.0, 0.1717], ["Ga", 0.1667, 0.1667, 0.1717], ["Ga", 0.3333, 0.5, 0.1717], ["Ga", 0.5, 0.8333, 0.1717], ["Ga", 0.5, 0.3333, 0.1717], ["Ga", 0.6667, 0.6667, 0.1717], ["Ga", 0.8333, 1.0, 0.1717], ["Ga", 0.6667, 0.1667, 0.1717], ["Ga", 0.8333, 0.5, 0.1717], ["Ga", 0.0, 0.8333, 0.1717], ["Ga", 1.0, 0.3333, 0.1717], ["N", 0.0, 0.5, 0.1858], ["N", 0.1667, 0.8333, 0.1858], ["N", 0.0, 0.0, 0.1858], ["N", 0.1667, 0.3333, 0.1858], ["N", 0.3333, 0.6667, 0.1858], ["N", 0.3333, 0.1667, 0.1858], ["N", 0.5, 0.5, 0.1858], ["N", 0.6667, 0.8333, 0.1858], ["N", 0.5, 0.0, 0.1858], ["N", 0.6667, 0.3333, 0.1858], ["N", 0.8333, 0.6667, 0.1858], ["N", 0.8333, 0.1667, 0.1858], ["Ga", 0.0, 0.5, 0.229], ["Ga", 0.1667, 0.8333, 0.229], ["Ga", 0.0, 0.0, 0.229], ["Ga", 0.1667, 0.3333, 0.229], ["Ga", 0.3333, 0.6667, 0.229], ["Ga", 0.3333, 0.1667, 0.229], ["Ga", 0.5, 0.5, 0.229], ["Ga", 0.6667, 0.8333, 0.229], ["Ga", 0.5, 0.0, 0.229], ["Ga", 0.6667, 0.3333, 0.229], ["Ga", 0.8333, 0.6667, 0.229], ["Ga", 0.8333, 0.1667, 0.229], ["N", 0.1667, 0.6667, 0.2431], ["N", 0.3333, 1.0, 0.2431], ["N", 0.1667, 0.1667, 0.2431], ["N", 0.3333, 0.5, 0.2431], ["N", 0.5, 0.8333, 0.2431], ["N", 0.5, 0.3333, 0.2431], ["N", 0.6667, 0.6667, 0.2431], ["N", 0.8333, 1.0, 0.2431], ["N", 0.6667, 0.1667, 0.2431], ["N", 0.8333, 0.5, 0.2431], ["N", 0.0, 0.8333, 0.2431], ["N", 1.0, 0.3333, 0.2431], ["H", 0.3333, 1.0, 0.2656], ["H", 0.1667, 0.1667, 0.2656], ["H", 0.3333, 0.5, 0.2656], ["H", 0.5, 0.8333, 0.2656], ["H", 0.6667, 0.6667, 0.2656], ["H", 0.6667, 0.1667, 0.2656], ["H", 0.8333, 0.5, 0.2656], ["H", 0.0, 0.8333, 0.2656], ["H", 1.0, 0.3333, 0.2656], ["O", 0.631, 0.3234, 0.6577], ["O", 0.1122, 0.1185, 0.7187], ["O", 0.7041, 0.0307, 0.7789], ["O", 0.329, 0.6459, 0.6585], ["O", 0.6353, 0.481, 0.783], ["O", 0.1736, 0.9124, 0.8909], ["Lu", 0.8064, 0.3401, 0.6875], ["Lu", 0.2497, 0.2132, 0.9385], ["O", 0.3515, 0.1903, 0.6589], ["Lu", 0.9424, 0.1211, 0.6847], ["O", 0.5701, 0.1681, 0.7975], ["O", 0.0495, 0.0304, 0.9578], ["Lu", 0.8569, 0.0301, 0.9418], ["O", 0.6871, 0.1896, 0.7252], ["O", 0.6856, 0.8466, 0.9601], ["O", 0.2635, 0.0536, 0.8213], ["O", 0.3862, 0.2689, 0.7595], ["Lu", 0.6547, 0.6867, 0.9313], ["O", 0.2019, 0.6968, 0.7709], ["Lu", 0.179, 0.4972, 0.9327], ["Si", 0.8501, 0.2479, 0.8908], ["O", 0.8337, 0.0201, 0.7254], ["O", 0.1157, 0.8905, 0.764], ["Lu", 0.81, 0.9223, 0.8725], ["Si", 0.7933, 0.6031, 0.7919], ["Lu", 0.2014, 0.2909, 0.7503], ["O", 0.3129, 0.8019, 0.9155], ["Si", 0.3305, 0.9278, 0.8913], ["O", 0.8042, 0.1686, 0.6593], ["O", 0.8039, 0.7554, 0.7862], ["Lu", 0.6225, 0.9442, 0.7327], ["O", 0.7808, 0.1553, 0.9606], ["O", 0.0151, 0.1415, 0.8517], ["O", 0.7353, 0.9417, 0.8319], ["O", 0.8403, 0.6664, 0.9569], ["O", 0.8153, 0.5634, 0.8262], ["O", 0.549, 0.3079, 0.8454], ["O", 0.1829, 0.6551, 0.7117], ["O", 0.0088, 0.0048, 0.658], ["Si", 0.8282, 0.6648, 0.696], ["Lu", 0.4747, 0.1574, 0.7349], ["Lu", 0.9666, 0.9494, 0.7514], ["O", 0.4611, 0.9764, 0.7578], ["O", 0.4667, 0.6282, 0.8288], ["O", 0.8109, 0.0891, 0.9], ["Si", 0.3248, 0.8233, 0.9506], ["O", 0.2139, 0.2141, 0.8943], ["Lu", 0.622, 0.7879, 0.8002], ["O", 0.8582, 0.5441, 0.7089], ["O", 0.4677, 0.8811, 0.8078], ["O", 0.1755, 0.3373, 0.9589], ["O", 0.6558, 0.8324, 0.6587], ["O", 0.6732, 0.3565, 0.9615], ["Lu", 0.4242, 0.2552, 0.8095], ["Lu", 0.3242, 0.6367, 0.7462], ["O", 0.9575, 0.8711, 0.8549], ["Lu", 0.049, 0.7002, 0.7393], ["Lu", 0.891, 0.1395, 0.8164], ["O", 0.939, 0.6389, 0.9028], ["Lu", 0.9735, 0.6967, 0.8572], ["O", 0.3408, 0.0011, 0.7058], ["O", 0.5509, 0.7363, 0.7563], ["O", 0.0126, 0.3554, 0.9011], ["O", 0.467, 0.7893, 0.7075], ["O", 0.8751, 0.3112, 0.7964], ["O", 0.9616, 0.8111, 0.7105], ["Lu", 0.1546, 0.0581, 0.8583], ["O", 0.0061, 0.1391, 0.7759], ["Si", 0.333, 0.4858, 0.8155], ["O", 0.1318, 0.3021, 0.6593], ["Si", 0.4944, 0.3303, 0.6711], ["O", 0.8208, 0.6646, 0.6606], ["O", 0.4376, 0.0756, 0.905], ["O", 0.9916, 0.4794, 0.6597], ["Si", 0.5536, 0.0193, 0.7883], ["O", 0.9703, 0.3099, 0.7079], ["Lu", 0.8863, 0.2358, 0.7516], ["O", 0.9086, 0.5817, 0.7737], ["O", 0.3565, 0.4852, 0.7802], ["O", 0.2937, 0.5376, 0.893], ["O", 0.1831, 0.8562, 0.6573], ["O", 0.4986, 0.517, 0.9564], ["Lu", 0.2472, 0.8701, 0.7999], ["O", 0.1047, 0.4222, 0.7585], ["Lu", 0.1514, 0.469, 0.6855], ["Lu", 0.8492, 0.4815, 0.9351], ["O", 0.7503, 0.2934, 0.9082], ["O", 0.3844, 0.1662, 0.9612], ["O", 0.5127, 0.3377, 0.7062], ["O", 0.6796, 0.6415, 0.7101], ["O", 0.8634, 0.8681, 0.9155], ["Lu", 0.7239, 0.331, 0.8285], ["O", 0.3395, 0.4811, 0.7182], ["O", 0.3197, 0.6807, 0.9621], ["O", 0.4682, 0.957, 0.9625], ["O", 0.3108, 0.3446, 0.8316], ["O", 0.4935, 0.4688, 0.6576], ["Lu", 0.426, 0.7168, 0.8683], ["O", 0.8378, 0.2595, 0.8554], ["O", 0.1911, 0.4835, 0.827], ["O", 0.0195, 0.5071, 0.9594], ["O", 0.6075, 0.7589, 0.8909], ["Lu", 0.1657, 0.0082, 0.6861], ["Lu", 0.5237, 0.6605, 0.6825], ["Lu", 0.5293, 0.4973, 0.7444], ["O", 0.1871, 0.8327, 0.9611], ["Lu", 0.019, 0.8257, 0.9288], ["O", 0.1139, 0.7023, 0.8268], ["Lu", 0.0583, 0.5215, 0.7967], ["Lu", 0.1656, 0.3483, 0.8682], ["O", 0.3715, 0.8749, 0.8628], ["Lu", 0.5798, 0.1613, 0.9395], ["Lu", 0.3164, 0.8167, 0.6846]]}, "definitions": "The barrier for holes is the channel's valence edge less the insulator's, and that for electrons is the insulator's conduction edge less the channel's. By our own rule, the glass's valence edge passes over one filled level for every 20 anions, which in oxides usually puts it 0.2 to 0.7 eV under the highest, and with nitrogen can put it further. Its conduction edge passes over up to as many empty levels that are spread over fewer than ten atoms.", "run_times": ["r²SCAN and HSE06 on the channel's crystal (4 atoms): 11 s on 16 vCPUs (Intel Xeon).", "melt, quench and vibrations of the glass with PET-MAD, 6 runs (104 atoms): 1,004 to 2,505 s each on 4 vCPUs (AMD EPYC, Intel Xeon).", "r²SCAN relaxation of the glass in the DFT code, 6 runs (104 atoms): 158 to 762 s each on 16 vCPUs (AMD EPYC, Intel Xeon).", "levels of the glass in the DFT code, once with HSE06 and twice with dielectric-dependent PBE0, 6 runs (104 atoms): 435 to 1,070 s each on 16 vCPUs (AMD EPYC, Intel Xeon).", "melt and quench of the insulator on the channel with PET-MAD, 10 runs (281 atoms): 891 to 1,695 s each on 16 vCPUs (AMD EPYC, Intel Xeon).", "r²SCAN relaxation of the stack in the DFT code, 10 runs (371 atoms): 471 to 1,704 s each on 16 vCPUs (Intel Xeon)."]}